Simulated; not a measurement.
{"formula": "LiBr", "space_group": "Fm-3m", "property": "the elastic constants, and the bulk, shear and Young's moduli", "method": {"name": "small strains, starting from the crystal as relaxed in PBEsol", "program": "our DFT code", "run_in": "PBEsol", "as_run": ["Our DFT code strained the relaxed crystal, in PBEsol."], "in_general": "The cell is strained slightly along each independent direction, its atoms are relaxed, and the elastic constants are read from the stresses, in the ground state's own method and magnetic order. The moduli are Hill's means for a dense polycrystal at 0 K. They say how a perfect crystal gives at first, and nothing of when it yields or breaks. Our DFT code, VASP or ABINIT gives the forces and stresses, and our own scripts fit the constants to them. Outside our DFT code they also relax the atoms, and they correct VASP's stress for its cutoff."}, "notes": ["Our DFT code strained the relaxed crystal, in PBEsol."], "structure": {"cell": {"a": 5.413}, "sites": [["Li", "4a", 0, 0, 0], ["Br", "4b", 0.5, 0.5, 0.5]], "relaxed_in": "PBEsol", "starting_structure": "a measured one from the Crystallography Open Database"}, "values": {"bulk_modulus_in_GPa": 29, "shear_modulus_in_GPa": 19, "Young's_modulus_in_GPa": 47}, "notes_on_the_results": {"notes": ["Elastic constants in GPa (atoms relaxed under strains of about 1%): C₁₁ = 52.3, C₁₂ = 17.0, C₄₄ = 19.8.", "A polycrystal, by Hill's mean: bulk modulus 28.7 GPa, shear modulus 18.9 GPa, Young's modulus 46.5 GPa, Poisson's ratio 0.23."]}, "run_times": {"this_calculation": ["Our DFT code, PBEsol relaxation in a fixed cell for the elastic constants, 2 runs (2 atoms, 432 k-points, 1 step): 1 s each on 4 vCPUs (Intel Xeon)."]}}